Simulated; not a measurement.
{"formula": "Ca4BiPO", "space_group": "I4mm", "property": "quasiparticle band gap", "method": {"name": "G₀W₀ from r²SCAN, without phonons or spin–orbit coupling, but for the values that name the coupling", "program": "dft", "known_error": "In our tests on nine simple compounds of Tl, Pb or Bi, G₀W₀ from r²SCAN was 0.3 eV too wide on average with spin–orbit coupling."}, "notes": ["For the gap with spin–orbit coupling, each band edge is moved as the coupling moves it in r²SCAN.", "The DFT code gives the quasiparticle levels, and our own scripts extrapolate them in plane waves and k-points and interpolate them onto a denser mesh of k-points.", "Coordinates of k are in the reciprocal axes of the conventional cell."], "structure": {"cell": {"a": 4.585, "c": 16.238}, "sites": [["Ca", "2a", 0, 0, 0], ["Ca", "2a", 0, 0, 0.3528], ["Ca", "4b", 0, 0.5, 0.1549], ["Bi", "2a", 0, 0, 0.8031], ["P", "2a", 0, 0, 0.5308], ["O", "2a", 0, 0, 0.1409]], "relaxed_in": "r²SCAN", "starting_structure": "a calculated one from the Open Quantum Materials Database"}, "values": {"band_gap_eV": 2.32, "gap_type": "indirect", "valence_top_at": "Γ", "conduction_bottom_at": "zone-boundary point k = (0, 0, 1)", "least_direct_gap_eV": 2.47, "least_direct_gap_at": "near k = (0, 0, 0.67)", "numerical_error_eV": 0.05, "quasiparticle_weight_at_valence_top": 0.78, "quasiparticle_weight_at_conduction_bottom": 0.78, "gap_between_the_same_states_in_r²SCAN_eV": 1.44, "gap_between_the_same_states_with_bare_exchange_eV": 6.9, "band_gap_with_spin_orbit_eV": 1.9, "least_direct_gap_with_spin_orbit_eV": 2.03}, "ground_state": {"method": "r²SCAN", "program": "dft", "energy_above_hull_meV_per_atom": 7, "band_gap_eV": 1.44, "band_gap_with_spin_orbit_eV": 1.01, "magnetic_order": "none"}, "notes_on_the_results": {"notes": ["On 72 k-points, with the screening and the empty bands cut off at 100 eV, G₀W₀'s gap is an unconverged 2.29 eV. Extrapolating the mesh, from 32 and 72 points, changes that by +0.01 eV. Extrapolating the basis, by runs with harder PAW files and cutoffs of up to 260 eV on a coarser mesh, and by a remainder that is fitted to higher cutoffs in small cells, changes it by +0.02 eV. The numerical error is about ±0.05 eV, mostly from the basis."]}, "run_times": {"this_property": ["G₀W₀@r²SCAN quasiparticle energies with their ground state, 6 runs (7 atoms): from 7 s (2×2×2 k-mesh, 421 bands, 100 eV screening cutoff) to 53 s (2×2×2 k-mesh, 1,662 bands, 260 eV screening cutoff) on 4 vCPUs (AMD EPYC), summing to 2.5 min.", "r²SCAN single point with band energies (7 atoms, 75 k-points, bands at 14 k-points): 5 s on 4 vCPUs (AMD EPYC).", "r²SCAN+SOC single point with band energies (7 atoms, 75 k-points, with a search for the band edges over many further k-points): 8 s on 16 vCPUs (AMD EPYC).", "Together these used 13 vCPU-minutes."]}}